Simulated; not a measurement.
{"formula": "Cd5Te4S", "space_group": "R3m", "property": "relaxed structure and formation energy", "method": {"name": "r²SCAN+rVV10", "program": "dft", "known_error": "On compounds with a large volume per atom in our tests, it missed measured formation enthalpies by 0.06 eV per atom and volumes by 1.7% on average. Its competing phases and elements may have used any of our builds. Put on one zero, their energies agreed within 0.13 meV per atom in nine of ten, but about one magnetic run in fifty ended in another state."}, "notes": ["A learned potential took the relaxation's first steps, and DFT finished it. No distortion of lower symmetry was looked for, except any that an order of spins or orbitals brings, so the crystal may be unstable against one.", "The values with spin–orbit coupling rest on a further run, with no atom moved. All the others leave it out.", "The hull is built from a list of measured and predicted phases of these elements, in the same method. Most of those were relaxed by a learned potential and then loosely by DFT, which in a few left the potential's cell as it was.", "A label such as Cd1 counts that element's sites, in the structure's order.", "The formation energy is relative to hcp Cd, trigonal Te and orthorhombic S₈.", "Our list of phases has no other structure of this formula, so none was compared.", "The relaxed crystal is itself among the listed phases, one from the Materials Project.", "Without spin–orbit coupling, a narrow gap in r²SCAN+rVV10 of a compound of Sb, Te, Hg or Tl can be too wide as well as too narrow.", "With spin–orbit coupling a gap in r²SCAN+rVV10 is usually too narrow, so it needn't be nearer the real one than the gap without."], "values": {"formation_energy_eV_per_atom": -0.539, "energy_above_hull_meV_per_atom": 31, "cohesive_energy_eV_per_atom": 2.51, "band_gap_eV": 0.7, "gap_is_direct": true, "least_direct_gap_eV": 0.7, "density_g_per_cm3": 5.63, "volume_Å3_per_atom": 32.56, "magnetic_order": "none", "formation_energy_with_spin_orbit_eV_per_atom": -0.533, "band_gap_with_spin_orbit_eV": 0.44, "least_direct_gap_with_spin_orbit_eV": 0.44, "dimensions_of_bonding": 3, "is_polar": true, "nearest_neighbours_Å": {"Cd–S": 2.53, "Cd–Te": 2.8}, "neighbours": {"Cd1": "3 S at 2.67 Å and 1 Te at 2.82 Å [CdS₃Te, with angles of 103 and 115°]", "Cd2, Cd4 and Cd5": "4 Te at 2.80 to 2.81 Å [CdTe₄ tetrahedron]", "Cd3": "1 S at 2.53 Å and 3 Te at 2.80 Å [CdSTe₃ tetrahedron]", "Te1, Te2, Te3 and Te4": "4 Cd at 2.80 to 2.82 Å", "S": "4 Cd (1 at 2.53 and 3 at 2.67 Å)"}, "lowest_mixture_of_other_formulas": [{"formula": "CdTe", "space_group": "F-43m", "share_of_atoms": 0.8, "formation_energy_eV_per_atom": -0.517, "structure_is_from": "the Materials Project"}, {"formula": "CdS", "space_group": "P6_3mc", "share_of_atoms": 0.2, "formation_energy_eV_per_atom": -0.786, "structure_is_from": "the Materials Project"}], "energy_above_that_mixture_meV_per_atom": 31}, "structure": {"cell": {"a": 4.513, "c": 55.361}, "sites": [["Cd", "3a", 0, 0, 0], ["Cd", "3a", 0, 0, 0.1949], ["Cd", "3a", 0, 0, 0.3898], ["Cd", "3a", 0, 0, 0.5974], ["Cd", "3a", 0, 0, 0.7923], ["Te", "3a", 0, 0, 0.1441], ["Te", "3a", 0, 0, 0.5466], ["Te", "3a", 0, 0, 0.7416], ["Te", "3a", 0, 0, 0.949], ["S", "3a", 0, 0, 0.3441]], "relaxed_in": "r²SCAN+rVV10", "before_relaxation": {"source": "a calculated one from the Materials Project", "space_group": "R3m", "cell": {"a": 4.597, "c": 56.197}, "sites": [["Cd", "3a", 0, 0, 0], ["Cd", "3a", 0, 0, 0.195], ["Cd", "3a", 0, 0, 0.3901], ["Cd", "3a", 0, 0, 0.5974], ["Cd", "3a", 0, 0, 0.7925], ["Te", "3a", 0, 0, 0.1441], ["Te", "3a", 0, 0, 0.5465], ["Te", "3a", 0, 0, 0.7418], ["Te", "3a", 0, 0, 0.9489], ["S", "3a", 0, 0, 0.3444]]}}, "notes_on_the_results": {"notes": ["Through its 1 Te and 3 S, Cd1 shares corners with 12 Cd (Cd–S/Te–Cd 103 to 115°). Through their 4 Te, Cd2, Cd4 and Cd5 each share corners with 12 Cd (Cd–Te–Cd 108 to 111°). Through its 3 Te and 1 S, Cd3 shares corners with 12 Cd (Cd–S/Te–Cd 103 to 111°).", "No moments survive from a start with parallel spins.", "The band gap is direct, at Γ."]}, "run_times": {"relaxation_and_ground_state": ["The learned potential PET-MAD, first guess at the structure, which DFT may not use (10 atoms): 15 s on 4 vCPUs (Intel Xeon).", "r²SCAN+rVV10 single point, 3 runs (10 atoms): from 12 s (25 k-points, spin-polarised) to 16 s (128 k-points) on 4 vCPUs (AMD EPYC), summing to 40 s.", "r²SCAN+rVV10 relaxation (10 atoms, 64 k-points, 5 steps): 7 s on 16 vCPUs (AMD EPYC).", "r²SCAN+rVV10 single point with band energies (10 atoms, 100 k-points, bands at 58 k-points): 14 s on 16 vCPUs (AMD EPYC).", "r²SCAN+rVV10 single point with band energies (10 atoms, 100 k-points, bands at 3 k-points): 15 s on 4 vCPUs (AMD EPYC).", "r²SCAN+rVV10+SOC single point with band energies, 2 runs (10 atoms, 49 k-points): 14 s (bands at 7 k-points) and 24 s (with a search for the band edges over many further k-points) on 16 vCPUs (AMD EPYC).", "Together these used 20 vCPU-minutes."]}}